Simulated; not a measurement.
{"formula": "Tl2Cu2S3", "space_group": "Pnma", "property": "elastic stiffness", "method": {"name": "r²SCAN, from the stresses under small strains with the atoms relaxed, at 0 K", "program": "dft", "known_error": "In our tests of r²SCAN on semiconductors and insulators without moments, the bulk modulus was typically 6% from the measured one (167 crystals), and the shear modulus 4%, mostly too high (57). The strained cells have tetrahedra with Blöchl's correction."}, "notes": ["The values leave out spin–orbit coupling.", "The remaining notes are on the crystal's structure and ground state.", "r²SCAN puts Cu's and Ag's filled d levels too high, so such a compound's gap is typically 0.6 to 1.1 eV too narrow, and can close."], "caution": "Some of these results are doubtful; see the notes after them.", "values": {"bulk_modulus_GPa": null, "shear_modulus_GPa": null, "young_modulus_GPa": null, "poisson_ratio": null, "elastically_stable": null, "elastic_constants_GPa": null, "density_g_per_cm3": 6.77}, "structure": {"cell": {"a": 12.509, "b": 3.981, "c": 12.446}, "sites": [["Tl", "4c", 0.0663, 0.25, 0.2555], ["Tl", "4c", 0.1752, 0.25, 0.5804], ["Cu", "4c", 0.2021, 0.25, 0.8498], ["Cu", "4c", 0.4256, 0.25, 0.4754], ["S", "4c", 0.1253, 0.25, 0.056], ["S", "4c", 0.3635, 0.25, 0.2953], ["S", "4c", 0.381, 0.25, 0.8793]], "relaxed_in": "r²SCAN", "starting_structure": "a calculated one from the Materials Project"}, "ground_state": {"method": "r²SCAN", "program": "dft", "energy_above_hull_meV_per_atom": 38, "magnetic_order": "none"}, "notes_on_the_results": {"notes": ["A strain of about 1% moves atoms by up to 0.21 Å, too far for the stresses to be taken as linear in it, so there are no reliable elastic constants. The crystal is very soft along that motion, or unstable. Atoms of the site Cu1, counting that element's sites in the structure's order, move furthest, one of them roughly along [10−1], under the strain ε₂ = +1%, ε₅ = −1.5% (x along a and y in the plane of a and b).", "A linear fit to the stresses all the same gives, in GPa, C₁₁ = 23.3, C₁₂ = 7.2, C₁₃ = 11.2, C₂₂ = 78.3, C₂₃ = 24.8, C₃₃ = 50.2, C₄₄ = 9.7, C₅₅ = 6.3, C₆₆ = 12.7 (atoms relaxed under strains of about 1%, x along a and y in the plane of a and b). Hill's mean of those gives a bulk modulus of 22.9 GPa and a shear modulus of 11.7 GPa. These numbers may be far off, and don't count as results.", "The remaining notes are on the crystal's structure and ground state.", "The ground state's band edges weren't searched for again with spin–orbit coupling, so its gap with that may be too wide."]}, "run_times": {"this_property": ["r²SCAN relaxation in a fixed cell for the elastic constants, 4 runs (28 atoms, 400 k-points): from 9 s (8 steps) to 10 s (10 steps) on one H100 GPU, summing to 38 s.", "r²SCAN relaxation in a fixed cell for the elastic constants, 2 runs (28 atoms, 400 k-points): 2.2 min (6 steps) and 3.4 min (10 steps) on 16 vCPUs (AMD EPYC).", "Together these used 88 vCPU-minutes and 38 s of an H100."]}}